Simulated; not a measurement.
{"formula": "Bi2TiO5", "space_group": "Pnma", "property": "large polarons", "method": {"name": "r²SCAN, by Fröhlich's model and Feynman's solution of it, from the band masses, the Born charges and the vibrations at Γ", "program": "dft", "known_error": "In our tests on six simple semiconductors and halides, the electrons' coupling lay within 20% of the value that follows from measurements in five (listed by Devreese, arXiv:cond-mat/0004497) and was half of it in CuCl (whose measured phonon we took from memory), and holes, edges of d or f bands and compounds of Pb, Bi or Po weren't tested."}, "notes": ["Spin–orbit coupling is left out. Where an edge is made of the levels of Bi, other than s levels, it can change that carrier's mass severalfold, and the other values change with the mass.", "Masses are in electron masses, at the polar phonons' energy from each band edge, and α is the Fröhlich coupling. The model leaves out short-range forces, which can trap a carrier whatever its α.", "Here k is in the reciprocal vectors of the cell that is given.", "The remaining notes are on the crystal's structure and ground state.", "With spin–orbit coupling a gap in r²SCAN is usually too narrow, so it needn't be nearer the real one than the gap without."], "caution": "Some of these results are doubtful; see the notes after them.", "structure": {"cell": {"a": 11.313, "b": 3.913, "c": 11.049}, "sites": [["Bi", "4c", 0.0807, 0.25, 0.2168], ["Bi", "4c", 0.1386, 0.25, 0.552], ["Ti", "4c", 0.2101, 0.25, 0.8639], ["O", "4c", 0.0107, 0.25, 0.3976], ["O", "4c", 0.0609, 0.25, 0.8159], ["O", "4c", 0.2546, 0.25, 0.0293], ["O", "4c", 0.2525, 0.25, 0.3725], ["O", "4c", 0.3134, 0.25, 0.7308]], "relaxed_in": "r²SCAN", "starting_structure": "a calculated one from the Alexandria database"}, "values": {"electron_frohlich_coupling": null, "electron_polaron_binding_meV": null, "electron_polaron_mass_m_e": null, "hole_frohlich_coupling": null, "hole_polaron_binding_meV": null, "hole_polaron_mass_m_e": null, "mean_longitudinal_polar_phonon_meV": null}, "ground_state": {"method": "r²SCAN", "program": "dft", "energy_above_hull_meV_per_atom": 37, "magnetic_order": "none"}, "notes_on_the_results": {"notes": ["A vibration at Γ is too near zero to tell whether the crystal would distort. It lies at 18i cm⁻¹, and its kinetic energy is 90% Bi.", "ε∞ is 5.32. What follows is for the undistorted crystal, and leaves out any vibration that stays imaginary with the long wave's own field. By the others, 1/ε∞ − 1/ε₀, as a mean over directions, is 0.159. The longitudinal polar modes that screen most lie between 26 and 100 meV. One mean stands for them only roughly. Of all this, only ε∞ counts as a value.", "Electrons, at a point near k = (0, 0.17, 0): the conductivity mass is 1.3, and α uses ⟨√m⟩² = 1.4. Summed over the polar modes, α is 3.17, and with a mean phonon of 53 meV the length √(ħ/2mω) is 7.3 Å. The polaron is bound by 174 meV, and its mass is 2.7. None of these numbers for the electrons counts as a value, since the crystal may distort.", "Holes, at the zone-boundary point k = (0, 0.5, 0.5): the conductivity mass is 1.6, and α uses ⟨√m⟩² = 2.6, over 2 bands. Summed over the polar modes, α is 4.44, and with a mean phonon of 51 meV the length √(ħ/2mω) is 5.3 Å. The polaron is bound by 242 meV, and its mass is 13. With the band's anisotropy, the coupling is taken to add to the polaron's mass as α = 6.18 would in a round band. The bands' mixing, which is left out, would make the polaron heavier. By direction and band, the masses run from about 0.76 to 62 or more, so one mass stands for them only roughly. The polaron's mass is unsure, since at so strong a coupling it rises steeply with any error in α, and the carrier may trap itself. None of these numbers for the holes counts as a value, since the crystal may distort.", "The remaining notes are on the crystal's structure and ground state.", "Another structure of this formula, one from the Materials Project in space group Cmc2_1, lies 23 meV per atom below the crystal.", "The ground state's band edges weren't searched for again with spin–orbit coupling, so its gap with that may be too wide.", "Without spin–orbit coupling, a wide gap in r²SCAN of an oxide of Bi is typically within about 10% of the measured edge of absorption."]}, "run_times": {"this_property": ["r²SCAN DFPT Γ-point phonons, permittivity and Born charges with their ground state (32 atoms, 20 k-points, further k-points of its own for the field's response): 1.7 min on 16 vCPUs (AMD EPYC).", "r²SCAN single point with band energies, 2 runs (32 atoms, 20 k-points): 25 s (bands at 56 k-points) and 34 s (bands at 99 k-points) on 16 vCPUs (AMD EPYC).", "r²SCAN single point with band energies, 2 runs (32 atoms, 20 k-points): 17 s (bands at 1 k-point) and 19 s (bands at 4 k-points) on 4 vCPUs (AMD EPYC).", "Together these used 45 vCPU-minutes."]}}